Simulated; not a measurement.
{"formula": "TiNi6Pd", "space_group": "P4/mmm", "property": "optical response and colour of a metal", "method": {"name": "r²SCAN", "program": "dft", "known_error": "In our tests on 21 metals, its reflectance near 633 nm missed the measured one by 4 percentage points in the median, but by 19 to 28 in copper, TiN and AuAl₂, and in an earlier test by 38 in VN."}, "notes": ["The spectrum is that of independent particles, without local fields or spin–orbit coupling. The free electrons' damping isn't calculated, but taken as 0.1 eV. The transitions between bands are smeared by 0.1 eV, and their lifetimes, which would smooth peaks and dips, are left out.", "A reflectance is a flat surface's at normal incidence, and the colour is that of its mirror reflection in daylight. They and ε are means over polarisations. The film is free-standing and has that mean ε, and the sunlight is AM1.5G. The sphere is far smaller than the wavelength, and a value for a range is a mean over photon energy.", "These are the figures of the magnetic order that is given, and can change much with that order. The plasma energy and colour can be far off if the moments are false.", "The lowest plasmon is taken as the first energy at which ε₁ rises through zero with an ε₂ under 2, or under 5 if that zero is sharp."], "caution": "The crystal's structure or ground state is in some doubt; see the notes after the results.", "structure": {"cell": {"a": 5.084, "c": 3.578}, "sites": [["Ti", "1a", 0, 0, 0], ["Ni", "2f", 0, 0.5, 0], ["Ni", "4k", 0.2468, 0.2468, 0.5], ["Pd", "1c", 0.5, 0.5, 0]], "relaxed_in": "r²SCAN", "starting_structure": "a calculated one from the Alexandria database"}, "values": {"unscreened_plasma_energy_of_free_electrons_eV": 4.26, "least_unscreened_plasma_energy_over_polarisations_eV": 4.09, "polarisation_of_plasmon_and_onset": "none, as they are those of the mean ε", "lowest_plasmon_eV": null, "interband_onset_eV": null, "reflectance_percent": {"450 nm": 65, "550 nm": 66, "633 nm": 68, "650 nm": 68}, "permittivity_at_633_nm": {"ε1": -11, "ε2": 33}, "interband_ε2": {"0.5 eV": 88, "0.75 eV": 59, "1 eV": 40, "1.25 eV": 43, "1.5 eV": 49, "2 eV": 32, "3 eV": 16, "5 eV": 7.3}, "plasmonic_quality_−ε1/ε2_at_633_nm": 0.34, "colour_CIELAB": {"L*": 85, "a*": 0, "b*": 1, "C*": 1}, "sunlight_absorbed_by_an_opaque_piece_percent": 32, "daylight_through_a_10_nm_film_percent": 14, "width_of_hyperbolic_range_eV": 0.0, "absorption_of_a_small_sphere_in_water_um2_per_um3": {"400 to 700 nm": 10, "700 to 1350 nm": 3.2}, "mean_interband_ε2_from_800_to_2500_nm": 53}, "ground_state": {"method": "r²SCAN", "program": "dft", "energy_above_hull_meV_per_atom": 100, "magnetic_order": "ferrimagnetic"}, "notes_on_the_results": {"notes": ["The free electrons' plasma energy is 4.26 eV (4.3 across c and 4.1 along c). The mean ε₁ first rises through zero at 1.07 eV, but with an ε₂ of 40 that is too damped to count as a plasmon. The mean ε has no plasmon up to 24 eV.", "The mean ε₂ of the transitions between bands is already over 1 at 0.3 eV, the lowest energy that is looked at, so no onset is given.", "At 633 nm, depending on the polarisation, it reflects 66% across c and 71% along c, a contrast of 5 points.", "The absorption of a small sphere of it in water has no strong, clear peak between 0.5 and 5 eV, but rises to 73 μm² per μm³ by 5 eV. The sphere's plasmon needs ε₁ near −3.5 and a small ε₂.", "From 1.03 eV to 1.11 eV, ε₁ is negative for one polarisation and positive for another, and that is the widest of several such stretches. But to count as hyperbolic it has to be larger in size than ε₂ in both, and no such range is 0.05 eV wide. Within that stretch it comes nearest at 1.05 eV, where ε is −3.4 + 41i across c and 3.0 + 39i along c.", "The remaining notes are on the crystal's structure and ground state.", "DFT often gives a metal weak moments that the real one lacks, so this one's may not be real."]}, "run_times": {"this_property": ["r²SCAN single point with independent-particle optics (8 atoms, 900 k-points, 225-point k-mesh for the optics, 142 bands, k·p interpolation between the k-points, spin-polarised): 2.4 min on 4 vCPUs (AMD EPYC)."]}}